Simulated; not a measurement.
{"formula": "Li2CeNiO4", "space_group": "I-4m2", "property": "band gap", "method": {"name": "HSE06, without phonons or spin–orbit coupling", "program": "dft", "known_error": "In our tests on 44 magnetic insulators of 3d metals, HSE06 missed the measured gap, mostly an edge of absorption, by 0.7 eV on average, and was usually too wide."}, "notes": ["Whether the gap is direct is judged in the zone of the magnetic cell, which is twice as large as the crystal's primitive cell and folds its bands.", "Excitations within a partly filled d shell can absorb light far below this gap.", "The remaining notes are on the crystal's structure and ground state.", "r²SCAN+U can choose the wrong magnetic order, or give one to a crystal that really has none."], "structure": {"cell": {"a": 4.462, "c": 8.691}, "sites": [["Li", "2a", 0, 0, 0], ["Li", "2c", 0, 0.5, 0.25], ["Ce", "2b", 0, 0, 0.5], ["Ni", "2d", 0, 0.5, 0.75], ["O", "4e", 0, 0, 0.2465], ["O", "4f", 0, 0.5, 0.5136]], "relaxed_in": "r²SCAN+U (U = 1 eV on Ce and 2.4 eV on Ni)", "starting_structure": "a calculated one from the Alexandria database"}, "values": {"band_gap_eV": 3.84, "gap_type": "indirect", "least_direct_gap_eV": 3.95, "sizes_of_the_largest_moments_within_atomic_spheres_μB": {"Ni": 1.67}}, "ground_state": {"method": "r²SCAN+U", "program": "dft", "energy_above_hull_meV_per_atom": 75, "band_gap_eV": 2.46, "magnetic_order": "antiferromagnetic"}, "run_times": {"this_property": ["HSE06 single point with band energies (16 atoms, 48 k-points, bands at 7 k-points, spin-polarised): 4.8 min on 16 vCPUs (Intel Xeon)."]}}